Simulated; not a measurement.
{"material": "amorphous Hf₆₃Zr₃₇ oxide", "family": "amorphous high-κ oxides", "design": {"base": "Hf", "second": "Zr", "second_percent": 37, "third": null, "third_percent": 0, "fourth": null, "fourth_percent": 0, "nitrogen": 0}, "nominal_atomic_percent": {"Hf": 21.0, "O": 66.67, "Zr": 12.33}, "method": "One cell of this glass, which learned potentials quenched from the melt and DFT then relaxed. One cell's values scatter about the glass's. Springs kept the hot anions from pairing. So fast a quench leaves more disorder than a real glass has, and the composition may really crystallise or unmix. VASP then calculated the cells in r²SCAN+rVV10 at one k-point, without spin. A cell counts as relaxed if no force is over 0.15 eV/Å. A learned potential proposes how the ions follow a strain or a field, and directions in which it slides are pinned. That can leave one cell's modulus a fifth too high. The moduli are Voigt's averages, an upper bound. Neighbours are counted within 1.32 times the cation's usual distance to its three nearest anions, and their means are over the cations. The mean bond length averages each kind of bond's median. The formation energy is from the elements' crystals and molecules, whose runs had their own cutoff and k-meshes, with no correction. The electrons' responses are plain r²SCAN's. The spectrum is of independent electrons on a finer mesh, with the empty bands raised by HSE06's shift. Tauc's line is fitted where α is 30,000 to 200,000 per cm, and no gap is given where it ends well below the cells' lowest transitions. The index is at 633 nm, from ε∞ in a finite field, with that spectrum's dispersion.", "check_against_measurements": {"summary": "Against measurements on dense films and bulk glasses of oxides and oxynitrides, this method's mean error, and its root-mean-square error in a change, were: density 1% low and 5% (45 cases); Young's modulus 18% low and 21% (29 cases); index 1% high and 3% (34 cases); dielectric constant κ 3% low and 37% (76 cases); Tauc gap 13% low and 23% (31 cases, and 1 with no value). Over amorphous materials of all sorts, they were 1% high and 2% for 50 bond lengths, and 1% high and 13% for 53 coordination numbers. No formation energy or thermal conductivity was compared.", "properties": {"density": {"bar": "met", "least_change_taken_as_resolved": "12%"}, "Young's modulus": {"bar": "missed, with an error in a change of 21% (23% among films), against a bar of 11% and 64% for predicting no change", "least_change_taken_as_resolved": "26%"}, "refractive index": {"bar": "missed, with an error in a change of 4.1% among films, against a bar of 3.5% and 19% for predicting no change", "least_change_taken_as_resolved": "7%"}, "dielectric constant κ": {"bar": "missed, with an error in a change of 37% (45% among films), against a bar of 15% and 90% for predicting no change", "least_change_taken_as_resolved": "57%"}, "Tauc gap": {"bar": "missed, with an error in a change of 23%, against a bar of 9% and 39% for predicting no change", "least_change_taken_as_resolved": "26%"}, "mean bond length": {"bar": "missed, with an error in a change of 2.7% among films, against a bar of 2% and 22% for predicting no change", "least_change_taken_as_resolved": "4%"}, "mean coordination number": {"bar": "missed, with an error in a change of 13% (15% among films), against a bar of 10% and 69% for predicting no change", "least_change_taken_as_resolved": "17%"}}}, "known_limit": "In the comparison with measurements, five of nine films with much La or Zr had a calculated κ of 1.6 to 1.8 times the measured one, though two of LaLuO₃ had a third too little. So a rise in κ that comes from adding either may not be real.", "atoms_in_the_cell": {"Hf": 21, "O": 66, "Zr": 12}, "density_g_per_cm3": 8.009, "youngs_modulus_gpa": 137.807, "mean_coordination": 6.424, "mean_bond_length_angstrom": 2.12, "formation_energy_ev_per_atom": -3.703, "static_dielectric_constant": 19.996, "refractive_index": 2.13, "tauc_gap_ev": 5.214, "bulk_modulus_gpa": 134.928, "shear_modulus_gpa": 51.816, "electronic_dielectric_constant": 4.394, "hse06_gap_between_levels_at_gamma_ev": 5.13, "failures": [], "structure_from_the_learned_potential": {"cubic_cell_side_angstrom": 10.719, "positions_angstrom": {"Hf": [[7.939, 7.568, 3.77], [2.698, 1.529, 9.288], [4.132, 2.172, 4.413], [9.018, 2.071, 6.987], [0.095, 10.281, 9.328], [3.399, 6.804, 6.506], [2.033, 7.441, 1.049], [2.819, 0.008, 2.154], [8.194, 0.728, 4.155], [6.072, 2.623, 9.447], [5.354, 9.266, 4.473], [9.045, 4.963, 9.193], [6.172, 0.776, 1.9], [8.697, 9.328, 7.068], [7.971, 8.363, 0.02], [9.491, 5.776, 1.618], [6.096, 7.472, 7.999], [0.692, 2.952, 0.975], [3.445, 4.858, 9.212], [9.075, 4.515, 4.483], [4.436, 3.599, 1.358]], "O": [[4.803, 9.282, 8.218], [3.378, 5.509, 5.015], [2.253, 8.224, 7.492], [5.128, 4.08, 8.213], [1.488, 9.138, 2.388], [9.221, 8.332, 5.384], [1.186, 9.833, 5.584], [5.723, 7.406, 3.551], [7.598, 7.067, 1.724], [2.181, 5.554, 7.547], [5.495, 3.614, 5.26], [7.28, 9.547, 3.848], [6.163, 2.439, 0.842], [7.544, 3.845, 9.69], [5.458, 6.302, 6.26], [0.854, 3.426, 2.996], [9.183, 2.383, 4.722], [10.464, 5.741, 7.937], [4.627, 5.289, 0.104], [3.8, 8.544, 5.503], [1.07, 8.622, 10.288], [2.408, 3.708, 0.744], [10.154, 4.348, 0.214], [7.464, 6.001, 8.062], [3.414, 0.17, 0.112], [5.784, 4.967, 2.259], [6.528, 9.759, 0.791], [4.285, 6.617, 8.404], [7.355, 5.662, 4.695], [6.843, 2.189, 7.528], [0.768, 1.382, 10.245], [9.38, 0.334, 8.122], [2.122, 3.308, 8.57], [3.713, 3.887, 3.275], [7.907, 0.348, 6.158], [9.586, 6.353, 3.659], [9.164, 6.699, 10.42], [9.561, 8.605, 2.62], [3.339, 6.38, 2.349], [0.271, 2.026, 6.428], [4.753, 0.267, 5.562], [2.485, 2.804, 5.385], [0.761, 6.139, 1.982], [9.381, 9.848, 0.071], [10.313, 8.657, 8.102], [4.145, 2.809, 10.082], [8.334, 0.743, 2.096], [3.951, 1.032, 7.751], [9.957, 3.268, 8.373], [6.579, 8.914, 6.444], [4.187, 1.686, 2.265], [3.88, 8.277, 0.722], [6.062, 7.606, 10.214], [2.571, 0.751, 4.029], [1.75, 10.703, 8.286], [0.328, 4.547, 5.195], [8.821, 4.186, 2.536], [0.939, 1.071, 2.019], [6.338, 1.465, 3.768], [1.447, 7.015, 4.697], [10.181, 0.088, 3.975], [7.664, 8.772, 8.729], [4.656, 10.017, 2.767], [5.999, 0.558, 9.407], [2.044, 6.212, 10.127], [8.449, 4.008, 6.458]], "Zr": [[0.786, 4.007, 7.15], [10.093, 10.405, 1.921], [2.805, 10.056, 6.644], [5.222, 5.351, 4.163], [1.879, 5.249, 3.638], [0.315, 8.535, 4.327], [5.291, 6.769, 1.336], [4.917, 9.577, 10.207], [5.873, 0.255, 7.346], [0.993, 7.207, 8.643], [0.853, 1.909, 4.455], [6.525, 4.497, 6.838]]}}, "structure_relaxed_by_dft": {"cubic_cell_side_angstrom": 10.694, "positions_angstrom": {"Hf": [[7.916, 7.543, 3.766], [2.687, 1.539, 9.276], [4.133, 2.162, 4.412], [8.996, 2.062, 6.98], [0.09, 10.271, 9.311], [3.35, 6.803, 6.468], [2.039, 7.423, 1.063], [2.826, 0.007, 2.153], [8.186, 0.726, 4.137], [6.047, 2.618, 9.419], [5.353, 9.246, 4.467], [9.024, 4.963, 9.161], [6.167, 0.77, 1.885], [8.684, 9.303, 7.045], [7.943, 8.355, 10.687], [9.475, 5.791, 1.611], [6.064, 7.455, 7.952], [0.652, 2.945, 0.989], [3.434, 4.864, 9.177], [9.06, 4.5, 4.469], [4.416, 3.593, 1.353]], "O": [[4.774, 9.267, 8.168], [3.361, 5.445, 5.035], [2.227, 8.217, 7.485], [5.117, 4.08, 8.185], [1.494, 9.106, 2.411], [9.196, 8.299, 5.363], [1.153, 9.816, 5.59], [5.713, 7.393, 3.546], [7.582, 7.051, 1.709], [2.155, 5.562, 7.542], [5.485, 3.597, 5.233], [7.277, 9.521, 3.828], [6.136, 2.435, 0.828], [7.52, 3.841, 9.652], [5.423, 6.295, 6.235], [0.854, 3.379, 3.006], [9.174, 2.375, 4.717], [10.428, 5.734, 7.9], [4.601, 5.287, 0.104], [3.779, 8.542, 5.48], [1.067, 8.623, 10.3], [2.375, 3.677, 0.755], [10.137, 4.373, 0.199], [7.441, 5.997, 8.032], [3.424, 0.189, 0.118], [5.771, 4.944, 2.249], [6.51, 9.732, 0.778], [4.253, 6.619, 8.377], [7.328, 5.636, 4.67], [6.834, 2.19, 7.502], [0.757, 1.383, 10.223], [9.353, 0.333, 8.103], [2.115, 3.31, 8.545], [3.686, 3.873, 3.269], [7.893, 0.345, 6.136], [9.572, 6.333, 3.665], [9.163, 6.711, 10.376], [9.553, 8.549, 2.601], [3.353, 6.357, 2.368], [0.272, 2.008, 6.429], [4.758, 0.277, 5.551], [2.477, 2.796, 5.382], [0.769, 6.128, 2.005], [9.345, 9.833, 0.067], [10.282, 8.642, 8.098], [4.126, 2.824, 10.058], [8.322, 0.719, 2.082], [3.949, 1.054, 7.743], [9.932, 3.258, 8.362], [6.569, 8.887, 6.396], [4.179, 1.684, 2.275], [3.871, 8.273, 0.742], [6.034, 7.596, 10.167], [2.584, 0.72, 4.045], [1.754, 10.683, 8.277], [0.333, 4.541, 5.177], [8.84, 4.169, 2.513], [0.967, 1.046, 2.0], [6.331, 1.456, 3.757], [1.483, 6.993, 4.746], [10.158, 0.064, 3.952], [7.626, 8.768, 8.69], [4.667, 10.002, 2.758], [5.988, 0.551, 9.381], [2.042, 6.204, 10.123], [8.45, 4.011, 6.447]], "Zr": [[0.784, 4.0, 7.133], [10.099, 10.348, 1.909], [2.802, 10.049, 6.633], [5.185, 5.35, 4.147], [1.877, 5.199, 3.646], [0.325, 8.492, 4.324], [5.289, 6.751, 1.329], [4.894, 9.553, 10.165], [5.874, 0.257, 7.321], [0.974, 7.191, 8.642], [0.856, 1.867, 4.467], [6.514, 4.485, 6.807]]}}, "run_times": ["melt and quench on the learned potential PET-MAD-S 1.6, 2 runs (99 atoms): 6,845 to 6,940 s each on 4 vCPUs (AMD EPYC).", "r²SCAN+rVV10 relaxation in VASP, 6 runs (99 to 102 atoms): 305 to 426 s each on 16 vCPUs (AMD EPYC, Intel Xeon).", "r²SCAN response to a field in VASP, 4 runs (99 to 102 atoms): 1,109 to 2,073 s each on 16 vCPUs (AMD EPYC, Intel Xeon).", "r²SCAN+rVV10 force constants in VASP, 4 runs (99 to 102 atoms): 506 to 821 s each on 16 vCPUs (AMD EPYC, Intel Xeon).", "r²SCAN+rVV10 elastic constants in VASP, 6 runs (99 to 102 atoms): 877 to 1,688 s each on 16 vCPUs (AMD EPYC, Intel Xeon).", "HSE06 levels in VASP, 4 runs (99 to 102 atoms): 206 to 380 s each on 16 vCPUs (AMD EPYC).", "r²SCAN optical spectrum in VASP, 4 runs (99 to 102 atoms): 489 to 1,205 s each on 16 vCPUs (AMD EPYC, Intel Xeon).", "melt and quench on the learned potential PET-MAD-S 1.6 (with VASP's single points, to correct its pressure), 4 runs (99 to 102 atoms): 5,967 to 8,184 s each on 4 vCPUs (AMD EPYC)."]}